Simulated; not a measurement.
{"formula": "TaN", "space_group": "I4_1md", "property": "relaxed structure and formation energy", "method": {"name": "r²SCAN", "program": "dft", "known_error": "On compounds other than oxides and halides in our tests, it missed measured formation enthalpies by 0.06 eV per atom and volumes by 1.6% on average. Its competing phases and elements may have used any of our builds. Put on one zero, their energies agreed within 0.13 meV per atom in nine of ten, but about one magnetic run in fifty ended in another state."}, "notes": ["A learned potential took the relaxation's first steps, and DFT finished it. No distortion of lower symmetry was looked for, except any that an order of spins or orbitals brings, so the crystal may be unstable against one.", "The values with spin–orbit coupling rest on a further run, with no atom moved. All the others leave it out.", "The hull is built from a list of measured and predicted phases of these elements, in the same method. Most of those were relaxed by a learned potential and then loosely by DFT, which in a few left the potential's cell as it was.", "In our tests the cohesive energies of 22 transition metals missed by 0.4 eV per atom on average, and a compound carries its elements' errors in proportion.", "The formation energy is relative to bcc Ta and N₂ molecules.", "With spin–orbit coupling a gap in r²SCAN is usually too narrow, so it needn't be nearer the real one than the gap without."], "values": {"formation_energy_eV_per_atom": -1.299, "energy_above_hull_meV_per_atom": 60, "cohesive_energy_eV_per_atom": 7.67, "band_gap_eV": 0.75, "gap_is_direct": false, "least_direct_gap_eV": 1.06, "density_g_per_cm3": 15.02, "volume_Å3_per_atom": 10.77, "magnetic_order": "none", "formation_energy_with_spin_orbit_eV_per_atom": -1.294, "band_gap_with_spin_orbit_eV": 0.52, "least_direct_gap_with_spin_orbit_eV": 0.67, "dimensions_of_bonding": 3, "is_polar": true, "nearest_neighbours_Å": {"Ta–N": 2.21}, "neighbours": {"Ta": "6 N (4 at 2.21 and 2 at 2.25 Å) and 8 Ta (4 at 2.90 and 4 at 2.94 Å) [TaN₆ trigonal prism]", "N": "6 Ta (4 at 2.21 and 2 at 2.25 Å)"}, "lowest_mixture_of_other_formulas": [{"formula": "Ta5N6", "space_group": "P6_3/mcm", "share_of_atoms": 0.786, "formation_energy_eV_per_atom": -1.309, "structure_is_from": "the Materials Project"}, {"formula": "Ta2N", "space_group": "P-31m", "share_of_atoms": 0.214, "formation_energy_eV_per_atom": -1.035, "structure_is_from": "the Materials Project"}], "energy_above_that_mixture_meV_per_atom": -48}, "measured": ["Measured on TaN (ε, hexagonal, P-62m): band gap 0 eV (a metal, no gap).", "Measured on TaN (ε, hexagonal B35): band gap 0 eV (a metal, no gap).", "Measured on TaN (hexagonal, P-62m): cohesive energy 7.8 eV per atom (atomization enthalpy at 298 K, thermochemical cycle).", "Measured on TaN (phase not stated): density 13800 kg/m³, or 13.8 g/cm³.", "Measured on TaN (hexagonal, P-62m): density 14.1 g/cm³ (directly measured, not X-ray density).", "Measured on TaN (hexagonal): density 14.36 g/cm³ (X-ray density).", "Measured on TaN (hexagonal): formation enthalpy -251 kJ/mol, or -1.3 eV/atom (298 K).", "Measured on TaN (phase not stated): formation enthalpy -58.2 kcal/mol (298 K).", "Measured on TaN (phase not stated): formation enthalpy -251 kJ/mol (single crystal, 298 K).", "Measured on TaN (P6/mmm): volume 11.31 Å³/atom (diffraction).", "Measured on TaN (P6/mmm): volume 11.28 Å³/atom (diffraction)."], "structure": {"cell": {"a": 2.901, "c": 10.239}, "sites": [["Ta", "4a", 0, 0, 0], ["N", "4a", 0, 0, 0.4185]], "relaxed_in": "r²SCAN", "before_relaxation": {"source": "a calculated one from the Alexandria database", "space_group": "I4_1md", "cell": {"a": 2.919, "c": 10.301}, "sites": [["Ta", "4a", 0, 0, 0], ["N", "4a", 0, 0, 0.4185]]}}, "notes_on_the_results": {"notes": ["Through its 6 N, Ta shares faces with 2 Ta, edges with 6 Ta, and corners with 12 Ta (Ta–N–Ta 135 to 136°).", "The crystal lies 60 meV per atom above another structure of this formula, a measured one (COD 2106407) in space group P-62m. That structure has a formation energy of −1.359 eV per atom and 11.4 Å³ per atom, and is listed with 6 atoms in its primitive cell. On its own mesh of k-points, that structure's gap is zero in r²SCAN.", "No moments survive from a start with parallel spins.", "The band gap is indirect, from a point near k = (0.32, 0, 1) to a point near k = (0.24, 0.22, 0). The least direct gap lies at a point near k = (0.32, 0, 1). Here k is in the reciprocal axes of the conventional cell.", "At its size, the gap in r²SCAN is typically 20 to 40% too narrow, by our tests, and can be under half the real one."]}, "run_times": {"relaxation_and_ground_state": ["The learned potential PET-MAD, first guess at the structure, which DFT may not use (4 atoms): 12 s on 4 vCPUs (AMD EPYC).", "r²SCAN single point, 3 runs (4 atoms): from 5 s (243 k-points) to 6 s (972 k-points) on 4 vCPUs (AMD EPYC), summing to 17 s.", "r²SCAN relaxation (4 atoms, 400 k-points, 6 steps): 7 s on 4 vCPUs (AMD EPYC).", "r²SCAN single point with band energies, 3 runs (4 atoms, 512 k-points): from 4 s (bands at 22 k-points) to 9 s (bands at 258 k-points) on 4 vCPUs (AMD EPYC), summing to 18 s.", "r²SCAN+SOC single point with band energies, 2 runs (4 atoms, 243 k-points): 8 s (bands at 13 k-points) and 9 s (with a search for the band edges over many further k-points) on 4 vCPUs (AMD EPYC).", "Together these used 4.7 vCPU-minutes."]}}